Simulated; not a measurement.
{"formula": "CsCl", "space_group": "Pm-3m", "property": "relaxed structure and ground state", "method": {"name": "r²SCAN+D3", "program": "dft", "in_general": "The crystal is relaxed with density functional theory in a plane-wave PAW code, using r²SCAN+D3, with spin. That is r²SCAN, a meta-GGA functional, with the D3(BJ) correction for dispersion forces. DFT starts from a learned potential's guess (PET-MAD or PET-OMat) where that lies near the starting structure, and from the starting structure too where the guess goes far. A few collinear magnetic orders are tried wherever a moment survives, and the relaxation keeps the starting symmetry unless such an order lowers it. All this is at 0 K, for perfectly ordered crystals, without zero-point energy, spin–orbit coupling or a Hubbard U. D3 adds an attraction between pairs of atoms, whose strength goes by their elements and their numbers of neighbours. It is used with Becke–Johnson damping and without its three-body term. D4 has one, but its pair terms differ too, since they depend on charges and have other fitted numbers. In the binding between layers, chains or molecules, that difference outweighed the triples in about half of 38 crystals that we compared. For some elements the pairs' strength can change abruptly with the number of neighbours, which put steps of up to 75 meV per atom in the energies of their measured crystals as we scaled the cells. Such steps turned up with Cr, Mn, Fe, Co, Ni, Ge, Mo, Tc, Ru, Pd, In, Sn, W, Re, Tl and Pb, though seldom with some of them."}, "structure": {"cell": {"a": 4.107}, "sites": [["Cs", "1a", 0, 0, 0], ["Cl", "1b", 0.5, 0.5, 0.5]], "relaxed_in": "r²SCAN+D3", "starting_structure": "a measured one from the Crystallography Open Database", "before_relaxation": {"space_group": "Pm-3m", "cell": {"a": 4.115}, "sites": [["Cs", "1a", 0, 0, 0], ["Cl", "1b", 0.5, 0.5, 0.5]]}}, "values": {"volume_Å3_per_atom": 34.63, "density_g_per_cm3": 4.04, "formation_energy_eV_per_atom": -2.324, "band_gap_eV": 5.89, "least_direct_gap_eV": 5.89, "magnetic_order": "none"}, "measured": ["Measured at an unlisted temperature: a = 4.123 Å (Wyckoff, Crystal Structures, volume 1, 1963; COD 9008789). The relaxed volume is 1.2% smaller.", "The calculation began from the structure of COD 9009743 (the Crystallography Open Database).", "That cell is probably in kX units, and so 0.2% too short, which makes its volume 0.6% too small."], "notes_on_the_results": {"notes": ["Relaxed CsCl: space group Pm-3m, 2 atoms in the primitive cell, 34.63 Å³ per atom, 4.04 g/cm³", "Neighbours: Cs has 8 Cl at 3.56 Å [CsCl₈ cube]. Cl has 8 Cs at 3.56 Å.", "Formation energy: −2.324 eV per atom, from bcc Cs (space group Im-3m) and Cl₂ molecules.", "Magnetism: no moments survive from a start with parallel spins.", "Band gap (r²SCAN+D3): 5.89 eV, direct, at Γ."]}, "run_times": {"this_calculation": ["r²SCAN+D3 single point, 2 runs (2 atoms): 3 s (128 k-points, spin-polarised) and 4 s (9×9×9 k-mesh) on 4 vCPUs (Intel Xeon).", "r²SCAN+D3 relaxation (2 atoms, 128 k-points, 5 steps): 14 s on 4 vCPUs (Intel Xeon).", "r²SCAN+D3 single point with band energies, 2 runs (2 atoms, 128 k-points): 2 s (bands at 48 k-points) and 4 s (bands at 2 k-points) on 4 vCPUs (Intel Xeon).", "s-dftd3, D3 dispersion energies at several volumes (2 atoms): 1 s on 4 vCPUs (AMD EPYC).", "Together these used 1.9 vCPU-minutes."]}}